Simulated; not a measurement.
{"formula": "Zr9Pd11", "space_group": "I4/m", "property": "optical response and colour of a metal", "method": {"name": "r²SCAN", "program": "dft", "known_error": "In our tests on 21 metals, its reflectance near 633 nm missed the measured one by 4 percentage points in the median, but by 19 to 28 in copper, TiN and AuAl₂, and in an earlier test by 38 in VN."}, "notes": ["The spectrum is that of independent particles, without local fields or spin–orbit coupling. The free electrons' damping isn't calculated, but taken as 0.1 eV. The transitions between bands are smeared by 0.1 eV, and their lifetimes, which would smooth peaks and dips, are left out.", "A reflectance is a flat surface's at normal incidence, and the colour is that of its mirror reflection in daylight. They and ε are means over polarisations. The film is free-standing and has that mean ε, and the sunlight is AM1.5G. The sphere is far smaller than the wavelength, and a value for a range is a mean over photon energy. The dip is the lowest clear local minimum from 390 to 750 nm, and its place is only rough.", "The lowest plasmon is taken as the first energy at which ε₁ rises through zero with an ε₂ under 2, or under 5 if that zero is sharp. The strongest peak of energy loss can lie far higher. Over 8 eV ε₁ often grazes zero, so the plasmon can be many eV wide, and another zero could have counted. Its energy hasn't been tested against measurement."], "values": {"unscreened_plasma_energy_of_free_electrons_eV": 2.32, "polarisation_of_plasmon_and_onset": "none, as they are those of the mean ε", "lowest_plasmon_eV": 12.16, "interband_onset_eV": null, "reflectance_percent": {"450 nm": 41, "550 nm": 44, "633 nm": 50, "650 nm": 51}, "permittivity_at_633_nm": {"ε1": -1.2, "ε2": 15}, "dip_in_reflectance": {"wavelength_nm": 420, "reflectance_percent": 40}, "interband_ε2": {"0.5 eV": 97, "0.75 eV": 55, "1 eV": 40, "1.25 eV": 28, "1.5 eV": 20, "2 eV": 14, "3 eV": 12, "5 eV": 11}, "plasmonic_quality_−ε1/ε2_at_633_nm": 0.08, "colour_CIELAB": {"L*": 73, "a*": 4, "b*": 5, "C*": 7}, "sunlight_absorbed_by_an_opaque_piece_percent": 44, "daylight_through_a_10_nm_film_percent": 34, "width_of_hyperbolic_range_eV": 0.0, "absorption_of_a_small_sphere_in_water_um2_per_um3": {"400 to 700 nm": 17, "700 to 1350 nm": 6.0}, "mean_interband_ε2_from_800_to_2500_nm": 44}, "structure": {"cell": {"a": 10.397, "c": 6.811}, "sites": [["Zr", "2a", 0, 0, 0], ["Zr", "8h", 0.0939, 0.3082, 0], ["Zr", "8h", 0.2452, 0.5835, 0], ["Pd", "2b", 0, 0, 0.5], ["Pd", "4d", 0, 0.5, 0.25], ["Pd", "16i", 0.1146, 0.7741, 0.2102]], "relaxed_in": "r²SCAN", "starting_structure": "a calculated one from the Materials Project"}, "ground_state": {"method": "r²SCAN", "program": "dft", "energy_above_hull_meV_per_atom": 59, "magnetic_order": "none"}, "notes_on_the_results": {"notes": ["The mean ε₁ first rises through zero at 2.18 eV, but with an ε₂ of 13 that is too damped to count as a plasmon. The lowest zero that is sharp, or has little loss, is the plasmon at 12.16 eV.", "Up to 8 eV, the mean ε₂ of the transitions between bands has a local peak of 15 at 3.8 eV. It is already over 1 at 0.3 eV, the lowest energy that is looked at, so no onset is given. A clear window, in which it stays under 1 just above the plasmon, is looked for only where the plasmon lies under 5 eV.", "The absorption of a small sphere of it in water has no strong, clear peak between 0.5 and 5 eV, but rises to 45 μm² per μm³ by 5 eV. The sphere's plasmon needs ε₁ near −3.5 and a small ε₂.", "From 4.67 eV to 4.78 eV, ε₁ is negative for one polarisation and positive for another, and that is the widest of several such stretches. But to count as hyperbolic it has to be larger in size than ε₂ in both, and no such range is 0.05 eV wide. Within that stretch it comes nearest at 4.74 eV, where ε is −0.28 + 12i across c and 0.29 + 12i along c."]}, "run_times": {"this_property": ["r²SCAN single point with independent-particle optics (20 atoms, 180 k-points, 90-point k-mesh for the optics, 362 bands, k·p interpolation between the k-points): 95 s on 16 vCPUs (Intel Xeon)."]}}